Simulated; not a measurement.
{"formula": "C8H14O12Zn", "space_group": "P-1", "property": "spin–orbit splittings at the band edges", "method": {"name": "r²SCAN with spin–orbit coupling", "program": "dft", "known_error": "In our tests on 11 semiconductors with no atom heavier than tellurium, r²SCAN's split-off energies were typically 5% under the measured ones (in Carrier and Wei, arXiv:cond-mat/0403409), while its gaps are usually too narrow, and its spin splittings have had only one test against measurement (Sakano et al., arXiv:1205.3005)."}, "notes": ["The bands, and so the gap, were made self-consistent with spin–orbit coupling, with no atom moved.", "The crystal has an inversion, which with time reversal keeps every level twofold, so no band's spins are split.", "Coordinates of k are in the reciprocal axes of the conventional cell.", "The remaining notes are on the crystal's structure and ground state.", "In a crystal of molecules, the gap in r²SCAN+rVV10 was typically 35 to 45% narrower than by G₀W₀ in our tests."], "values": {"r²SCAN_gap_without_the_coupling_eV": 3.07, "r²SCAN_gap_with_the_coupling_eV": 3.07, "valence_top_at": "zone-boundary point k = (0, 0.5, −0.5)", "conduction_bottom_at": "Γ", "valence_spin_splitting_meV": 0, "valence_spin_splitting_coefficient_α_eV_Å": 0, "conduction_spin_splitting_meV": 0, "conduction_spin_splitting_coefficient_α_eV_Å": 0}, "structure": {"cell": {"a": 5.057, "b": 7.168, "c": 8.992, "alpha": 106.27, "beta": 106.88, "gamma": 90.07}, "sites": [["Zn", "1a", 0, 0, 0], ["H", "2i", 0.2108, 0.7489, 0.2972], ["H", "2i", 0.2068, 0.3474, 0.0177], ["H", "2i", 0.2868, 0.3863, 0.5409], ["H", "2i", 0.3387, 0.7346, 0.0262], ["H", "2i", 0.294, 0.3143, 0.1912], ["H", "2i", 0.3565, 0.9151, 0.5756], ["H", "2i", 0.5168, 0.9295, 0.1358], ["C", "2i", 0.0267, 0.8261, 0.6551], ["C", "2i", 0.0811, 0.7261, 0.369], ["C", "2i", 0.1646, 0.4134, 0.7317], ["C", "2i", 0.1627, 0.8226, 0.5282], ["O", "2i", 0.146, 0.9401, 0.7947], ["O", "2i", 0.1933, 0.4856, 0.878], ["O", "2i", 0.1966, 0.2787, 0.3782], ["O", "2i", 0.2569, 0.2496, 0.0757], ["O", "2i", 0.3364, 0.8565, 0.1088], ["O", "2i", 0.3433, 0.4613, 0.6665]], "relaxed_in": "r²SCAN+rVV10", "starting_structure": "a measured one from the Crystallography Open Database"}, "ground_state": {"method": "r²SCAN+rVV10", "program": "dft", "energy_above_hull_meV_per_atom": 120, "magnetic_order": "none"}, "notes_on_the_results": {"notes": ["Without the coupling, neither edge is a threefold level that lies clear of the other bands, so no split-off energy is given.", "The remaining notes are on the crystal's structure and ground state.", "Its volume ends 7% smaller than in the measured structure from which it began. The calculation leaves out thermal and zero-point expansion."]}, "run_times": {"this_property": ["r²SCAN single point, 2 runs (35 atoms): 4 s (45 k-points) and 22 s (144 k-points) on 16 vCPUs.", "r²SCAN single point with band energies, 2 runs (35 atoms, 45 k-points): 11 s (bands at 53 k-points) and 17 s (bands at 150 k-points) on 16 vCPUs (Intel Xeon).", "r²SCAN+SOC single point with band energies (35 atoms, 45 k-points, with a search for the band edges over many further k-points): 23 s on 16 vCPUs (Intel Xeon).", "Together these used 21 vCPU-minutes."]}}